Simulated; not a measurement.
{"formula": "In2ZrSe3", "space_group": "P2_1/m", "property": "relaxed structure and formation energy", "method": {"name": "r²SCAN+rVV10", "program": "dft", "known_error": "On layered crystals in our tests, it missed measured formation enthalpies by 0.08 eV per atom and volumes by 1.9% on average. Its competing phases and elements may have used any of our builds. Put on one zero, their energies agreed within 0.13 meV per atom in nine of ten, but about one magnetic run in fifty ended in another state."}, "notes": ["The hull is built from a list of measured and predicted phases of these elements, in the same method. Most of those were relaxed by a learned potential and then loosely by DFT, which in a few left the potential's cell as it was.", "In our tests the cohesive energies of 22 transition metals missed by 0.4 eV per atom on average, and a compound carries its elements' errors in proportion.", "A label such as In1 counts that element's sites, in the structure's order.", "The formation energy is relative to fcc In, ω-Zr (lower in r²SCAN+rVV10 than its usual form) and trigonal Se.", "Our list of phases has no other structure of this formula, so none was compared."], "caution": "Some of these results are doubtful; see the notes after them.", "values": {"formation_energy_eV_per_atom": -0.964, "energy_above_hull_meV_per_atom": 39, "cohesive_energy_eV_per_atom": 4.19, "band_gap_eV": 0.22, "gap_is_direct": false, "least_direct_gap_eV": 0.27, "density_g_per_cm3": 5.69, "volume_Å3_per_atom": 27.11, "magnetic_order": "none", "dimensions_of_bonding": 2, "is_polar": false, "nearest_neighbours_Å": {"Zr–Se": 2.62, "In–Se": 2.87}, "neighbours": {"In1": "3 Se (2 at 2.91 and 1 at 3.10 Å) and 2 In at 3.63 Å [InSe₃, with angles of 80 and 83°]", "In2": "6 Se at 2.87 to 3.60 Å and 2 In at 3.63 Å [1 more Se at 4.29 Å]", "Zr": "6 Se at 2.62 to 2.79 Å [ZrSe₆ octahedron]", "Se1": "1 Zr at 2.62 Å and 4 In (2 at 2.91 and 2 at 3.03 Å)", "Se2": "2 Zr at 2.68 Å and 3 In (1 at 2.87 and 2 at 3.27 Å)", "Se3": "3 Zr (2 at 2.73 and 1 at 2.79 Å) and 1 In at 3.10 Å"}, "shortest_distances_of_other_pairs_Å": {"Zr–Zr": 3.85}, "lowest_mixture_of_other_formulas": [{"formula": "ZrSe2", "space_group": "P-3m1", "share_of_atoms": 0.5, "formation_energy_eV_per_atom": -1.57, "structure_is_from": "the Materials Project"}, {"formula": "InSe", "space_group": "R3m", "share_of_atoms": 0.333, "formation_energy_eV_per_atom": -0.654, "structure_is_from": "the Materials Project"}, {"formula": "In", "share_of_atoms": 0.167}], "energy_above_that_mixture_meV_per_atom": 39}, "structure": {"cell": {"a": 9.167, "b": 3.855, "c": 9.342, "beta": 99.78}, "sites": [["In", "2e", -0.0014, 0.25, 0.1819], ["In", "2e", 0.7485, 0.25, 0.5551], ["Zr", "2e", 0.4033, 0.25, 0.8272], ["Se", "2e", 0.1455, 0.25, 0.6555], ["Se", "2e", 0.4944, 0.25, 0.3283], ["Se", "2e", 0.6834, 0.25, -0.0011]], "relaxed_in": "r²SCAN+rVV10", "before_relaxation": {"source": "a calculated one, made by putting other elements into a structure from the Materials Project or the Crystallography Open Database and relaxing it with the learned potential PET-OMat", "space_group": "P2_1/m", "cell": {"a": 8.171, "b": 3.9, "c": 10.733, "beta": 97.44}, "sites": [["In", "2e", 0.0628, 0.25, 0.1668], ["In", "2e", 0.7424, 0.25, 0.4873], ["Zr", "2e", 0.4129, 0.25, 0.8403], ["Se", "2e", 0.1306, 0.25, 0.6893], ["Se", "2e", 0.4516, 0.25, 0.2883], ["Se", "2e", 0.7021, 0.25, 0.0121]]}}, "notes_on_the_results": {"notes": ["DFT reaches this structure both by itself and after a learned potential has taken the relaxation's first steps. No distortion of lower symmetry was looked for, except any that an order of spins or orbitals brings, so the crystal may be unstable against one.", "With a gap as narrow as this crystal's, r²SCAN+rVV10 can put the wrong valley lowest, as it does in Ge.", "The crystal's relaxation moved far from the starting structure.", "Through its 3 Se, In1 shares edges with 1 In and 2 Zr, and corners with 6 In (In–Se–In 67 to 170°) and 1 Zr. Through its 6 Se, In2 shares edges with 7 In and 3 Zr, and corners with 4 In (In–Se–In 67 to 170°) and 3 Zr. Through its 6 Se, Zr shares edges with 5 In and 4 Zr, and corners with 4 In.", "The strongest bonds, judged by their lengths, form layers, and the shortest contact between those is In–Se at 3.60 Å.", "No moments survive from a start with parallel spins.", "The band gap is indirect, from a point near k = (0.29, 0, −0.55) to a point near k = (0.43, 0, 0.33). At their nearest, the two edges' k-points lie 0.12 Å⁻¹ apart. The least direct gap lies at a point near k = (0.34, 0, −0.53). Here k is in the reciprocal axes of the conventional cell.", "In r²SCAN+rVV10, a gap as narrow as this crystal's is often half the real one, or less."]}, "run_times": {"relaxation_and_ground_state": ["r²SCAN+rVV10 single point, 7 runs (12 atoms): from 13 s (30 k-points, spin-polarised) to 35 s (128 k-points) on 4 vCPUs, summing to 2.8 min.", "r²SCAN+rVV10 relaxation, 6 runs (12 atoms): from 30 s (30 k-points, 8 steps) to 83 s (60 k-points, 12 steps) on 4 vCPUs (Intel Xeon), summing to 5.1 min.", "r²SCAN+rVV10 relaxation (12 atoms, 120 k-points, 15 steps): 8 s on one H100 GPU.", "r²SCAN+rVV10 single point with band energies (12 atoms, 72 k-points, bands at 136 k-points): 3 s on one H100 GPU.", "r²SCAN+rVV10 single point with band energies, 2 runs (12 atoms, 72 k-points): 18 s (bands at 67 k-points) and 23 s (bands at 71 k-points) on 4 vCPUs (Intel Xeon 6975P-C).", "Together these used 34 vCPU-minutes and 11 s of an H100."]}}